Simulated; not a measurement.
{"formula": "PtGaSi", "space_group": "P4/nmm", "property": "plasma frequency and Fermi velocity", "method": {"name": "r²SCAN", "program": "The DFT code and BoltzTraP2 26.3.1", "known_error": "In our tests on 28 metals, its plasma frequencies missed the measured ones by 13% in the median and were mostly too high, most of all in the magnets Fe and FeSn, at 1.7 and 2.6 times the measured."}, "notes": ["BoltzTraP2 interpolated the bands from 1398 irreducible k-points. The sums over the Fermi surface are at 300 K, without spin–orbit coupling. The plasma frequency is Drude's, unscreened. All electrons are taken to have one mean free path λ, which isn't calculated. Correlations that make electrons heavier are left out."], "structure": {"origin_choice": 2, "cell": {"a": 4.106, "c": 5.917}, "sites": [["Pt", "2c", 0.25, 0.25, 0.2768], ["Ga", "2a", 0.75, 0.25, 0], ["Si", "2b", 0.75, 0.25, 0.5]], "relaxed_in": "r²SCAN", "starting_structure": "a calculated one from the Alexandria database"}, "values": {"plasma_frequency_eV": 6.57, "rms_fermi_velocity_1e5_m_per_s": 9.27, "resistivity_times_mean_free_path_1e-16_ohm_m2": 11.6, "lowest_plasma_frequency_eV": 5.75, "highest_plasma_frequency_eV": 6.94, "resistivity_times_mean_free_path_along_best_axis_1e-16_ohm_m2": 10.3, "resistivity_times_mean_free_path_along_worst_axis_1e-16_ohm_m2": 15.5}, "ground_state": {"method": "r²SCAN", "program": "dft", "energy_above_hull_meV_per_atom": 0, "magnetic_order": "none"}, "notes_on_the_results": {"notes": ["The plasma frequency is 6.94 eV in the ab plane and 5.75 along c, with a root mean square of 6.57. On their own k-mesh, these sums have 0.32 states per eV and atom at the Fermi level.", "The resistivity times λ is 10.3 × 10⁻¹⁶ Ω m² in the ab plane and 15.5 along c, with a harmonic mean of 11.6.", "The remaining notes are on the crystal's structure and ground state.", "The crystal's relaxation began in space group C2/m with 6 atoms in the primitive cell, and ended within 0.03 Å of the higher symmetry of space group P4/nmm."]}, "run_times": {"this_property": ["r²SCAN single point with band energies (6 atoms, 500 k-points, bands at 199 k-points): 15 s on 4 vCPUs (AMD EPYC).", "r²SCAN single point with band energies, 4 runs (6 atoms, 500 k-points): from 7 s (bands at 320 k-points) to 13 s (bands at 1,398 k-points) on 16 vCPUs (AMD EPYC), summing to 43 s.", "BoltzTraP2, band interpolation and Boltzmann transport, 3 runs (6 atoms, 4 bands): from 9 s (199 irreducible k-points) to 16 s (1,398 irreducible k-points) on 4 vCPUs (AMD EPYC), summing to 36 s.", "Together these used 15 vCPU-minutes."]}}